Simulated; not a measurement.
{"formula": "La2ZnNiO6", "space_group": "C2/m", "property": "electric field gradients and quadrupole couplings", "method": {"name": "r²SCAN+U (U = 2.4 eV on Ni)", "program": "our DFT code", "known_error": "In our tests on 74 crystals, none a known magnet or with a U, 83 quadrupole couplings lay typically 10% from the measured ones, but small ones can be far off, and in four salts with nearly degenerate d orbitals Fe's Mössbauer splittings were mostly 1.6 to 3 times too large."}, "notes": ["The gradients are for atoms at rest. Vzz is the tensor's principal value of largest size. A coupling is the size of eQVzz/h, for the isotope's tabulated quadrupole moment Q (Stone, IAEA, INDC(NDS)-0833, 2021). A site's number counts its element's sites in the structure's order.", "The gradient at Ni is less sure than the known error says. In our repeats of gradients over 0.3 × 10²¹ V/m² that passed our other checks, our DFT code's and VASP's sizes differed by over a quarter at 17 of 48 sites of Ni and 12 of 44 of Ir, against 4% of all others.", "The remaining notes are on the crystal's structure and ground state.", "In a compound of low-spin Fe, Co or Ni without moments, the gap in r²SCAN+U can be too wide as well as too narrow."], "caution": "Some of these results are doubtful; see the notes after them.", "values": {"sites": {"La": {"Vzz_1e21_V_per_m2": -7.41, "asymmetry": 0.84, "Vzz_axis": "along c (towards a neighbouring O)", "isotope": "139La", "quadrupole_coupling_size_MHz": 36.9, "highest_NQR_line_MHz": 7.32}, "Zn": {"Vzz_1e21_V_per_m2": 0.49, "asymmetry": 0.66, "isotope": "67Zn", "quadrupole_coupling_size_MHz": 1.44, "highest_NQR_line_MHz": 0.404}, "Ni": {"Vzz_1e21_V_per_m2": -0.57, "asymmetry": 0.9, "isotope": "61Ni", "quadrupole_coupling_size_MHz": 2.22, "highest_NQR_line_MHz": 1.25}, "O1": {"Vzz_1e21_V_per_m2": 11.3, "asymmetry": 0.03, "isotope": "17O", "quadrupole_coupling_size_MHz": 7.02, "highest_NQR_line_MHz": 2.11}, "O2": {"Vzz_1e21_V_per_m2": 11.4, "asymmetry": 0.02, "isotope": "17O", "quadrupole_coupling_size_MHz": 7.03, "highest_NQR_line_MHz": 2.11}}}, "structure": {"cell": {"a": 9.423, "b": 5.426, "c": 5.522, "beta": 125.44}, "sites": [["La", "4i", 0.2491, 0, 0.7453], ["Zn", "2a", 0, 0, 0], ["Ni", "2d", 0, 0.5, 0.5], ["O", "4i", 0.2601, 0, 0.1945], ["O", "8j", 0.0357, 0.2581, 0.2974]], "relaxed_in": "r²SCAN+U (U = 2.4 eV on Ni)", "starting_structure": "a calculated one from the Alexandria database"}, "ground_state": {"method": "r²SCAN+U", "program": "our DFT code", "energy_above_hull_meV_per_atom": 2, "magnetic_order": "none"}, "notes_on_the_results": {"notes": ["Where the asymmetry is near 1, Vzz's sign and axis say little."]}, "run_times": {"this_property": ["Our DFT code, r²SCAN+U single point with electric field gradients (10 atoms, 7×7×7 k-mesh): 20 s on 4 vCPUs (AMD EPYC)."]}}